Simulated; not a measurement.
{"title": "Sn dissolved in Ru₂Al₃", "series": ["Guests in Ru₂Al₃, on the Al site", "Guests in Ru₂Al₃, on the Ru site", "Sn in intermetallic compounds, on a host atom's site"], "method": "Plane-wave PAW DFT in our DFT code, in a neutral periodic cell of the ideal crystal, of fixed size, at 0 K, with no zero-point energy or spin–orbit coupling. The learned potential PET-MAD-S 1.6 proposed starting structures, and gives none of the values. r²SCAN relaxed them with quicker settings: a 2×2×2 k-mesh, a smearing of 0.2 eV, coarser grids, larger cores for a host's late metals, and plane waves that fade out around 390 eV. r²SCAN's energies are single points at those structures, on a 5×5×5 mesh (interpolated from a coarser one) with that cutoff at 450 eV and a search for lower electronic and magnetic states, and are extrapolated from a smearing of 0.1 eV to none. PBEsol, RPBE and optB86b-vdW gave single points on the coarse mesh, with spin only where r²SCAN has moments and with those structures stretched to each one's own lattice, and take r²SCAN's correction for the mesh.", "definitions": "A solution energy is that of putting one guest atom in the crystal, and is positive where that costs energy. The guest comes from white (β) Sn. A removed host atom goes to a reservoir at either of two limits. Each is where the host meets that pure element (hexagonal close-packed Ru; face-centred cubic Al) or, if that comes first, where the other element's vacancies cost nothing. Each method has its own limits, which are named as in r²SCAN. These are outer bounds, which ignore antisites, the host's other compounds and any that the guest would form. A relaxation volume is by how much the defect would swell the crystal at a fixed shape (which the bulk modulus also assumes), from the cell's pressure. The strain energy is roughly what that swelling would take off the solution energy, and hasn't been taken off. A route's highest saddle includes the making of any vacancy, and so is its activation energy in equilibrium, along its easiest direction. Routes and sites that aren't listed aren't compared, and may be lower.", "known_errors": "These solution energies haven't been checked against measurements. In compounds, activation energies were on average 51% off the measured ones, and 9 of 10 were too high. That misses our mark for the values. In tests, a final mesh 1.6 times as dense moved 9 solution energies by 0.03 eV on average (0.9% of their size, and 0.06 eV at most). Cells of twice the size moved 15 solution energies by 0.05 eV on average (1.4% of their size, and 0.19 eV at most). VASP in our DFT code's place moved 9 solution energies by 0.01 eV on average (0.3% of their size, and 0.03 eV at most).", "doubts": ["Some of these results are doubtful; see the notes after them."], "host": {"name": "Ru₂Al₃", "structure": "Os₂Al₃ type", "space_group": "I4/mmm (139)", "r²SCAN lattice constants, Å": [3.077, 3.077, 14.287], "r²SCAN bulk modulus, GPa": 194, "supercell": "125 sites, at least 13.01 Å from their images", "formation energy, eV per atom": {"r²SCAN": -0.77, "PBEsol": -0.67, "RPBE": -0.67, "optB86b-vdW": -0.67}, "r²SCAN mean Bader charges, e": {"Ru": -2.96, "Al": 1.98}, "r²SCAN chemical potentials, in eV from the pure elements'": {"Ru-rich": {"Ru": 0.0, "Al": -1.28}, "Al-rich": {"Ru": -1.91, "Al": 0.0}}}, "sites": {"on the Ru site": {"solution energy, eV": {"against pure Ru": {"r²SCAN": 2.77, "PBEsol": 2.55, "RPBE": 2.71, "optB86b-vdW": 2.71}, "Ru-rich": {"r²SCAN": 2.77, "PBEsol": 2.55, "RPBE": 2.71, "optB86b-vdW": 2.71}, "Al-rich": {"r²SCAN": 0.86, "PBEsol": 0.87, "RPBE": 1.03, "optB86b-vdW": 1.04}}, "agreement": "r²SCAN, PBEsol, RPBE and optB86b-vdW put its value against pure Ru from 2.55 to 2.77 eV, a spread of 8% of r²SCAN's value.", "in r²SCAN": {"guest's nearest atoms' distances, Å": {"Al": [2.75, 2.75, 2.75, 2.75, 2.81, 2.81, 2.81, 2.81, 3.05], "Ru": [2.8, 3.0, 3.0, 3.0, 3.01]}, "guest's Bader charge, e": -0.91, "guest's Bader volume, Å³": 22.4, "guest's moment, μB": 0.0, "relaxation volume, Å³": 10.9, "those distances in the perfect crystal, Å": {"Al": [2.51, 2.51, 2.51, 2.51, 2.65, 2.65, 2.65, 2.65, 2.86], "Ru": [3.02, 3.08, 3.08, 3.08, 3.08]}, "guest's distance from the site, Å": 0.08, "largest move of a host atom, Å": 0.21, "strain energy of the fixed cell, eV": 0.04, "atoms around the guest (x y z from it, Å)": "Al 1.65 1.65 1.45; Al -1.65 1.65 1.45; Al 1.65 -1.65 1.45; Al -1.65 -1.65 1.45; Ru 0.00 0.00 -2.80; Al 1.68 -1.68 -1.51; Al 1.68 1.68 -1.51; Al -1.68 1.68 -1.51; Al -1.68 -1.68 -1.51; Ru 0.00 3.00 0.10; Ru 3.00 0.00 0.10; Ru 0.00 -3.00 0.10; Ru -3.00 0.00 0.10; Al 0.00 0.00 3.05"}}, "on the Al site": {"solution energy, eV": {"against pure Al": {"r²SCAN": 1.16, "PBEsol": 1.05, "RPBE": 1.19, "optB86b-vdW": 1.17}, "Ru-rich": {"r²SCAN": -0.11, "PBEsol": -0.07, "RPBE": 0.07, "optB86b-vdW": 0.06}, "Al-rich": {"r²SCAN": 1.16, "PBEsol": 1.05, "RPBE": 1.19, "optB86b-vdW": 1.17}}, "agreement": "r²SCAN, PBEsol, RPBE and optB86b-vdW put its value against pure Al from 1.05 to 1.19 eV, a spread of 12% of r²SCAN's value.", "in r²SCAN": {"guest's nearest atoms' distances, Å": {"Ru": [2.68, 2.68, 2.68, 2.68, 2.68, 2.68, 2.68, 2.68], "Al": [2.84, 2.84, 3.12, 3.12, 3.12, 3.12]}, "guest's Bader charge, e": 0.51, "guest's Bader volume, Å³": 14.8, "guest's moment, μB": 0.0, "relaxation volume, Å³": 6.5, "those distances in the perfect crystal, Å": {"Ru": [2.65, 2.65, 2.65, 2.65, 2.65, 2.65, 2.65, 2.65], "Al": [2.77, 2.77, 3.08, 3.08, 3.08, 3.08]}, "guest's distance from the site, Å": 0.0, "largest move of a host atom, Å": 0.07, "strain energy of the fixed cell, eV": 0.02, "atoms around the guest (x y z from it, Å)": "Ru 1.55 1.55 -1.54; Ru -1.55 -1.55 1.54; Ru 1.55 -1.55 1.54; Ru -1.55 1.55 -1.54; Ru 1.55 -1.55 -1.54; Ru -1.55 1.55 1.54; Ru 1.55 1.55 1.54; Ru -1.55 -1.55 -1.55; Al 0.00 0.00 2.84; Al 0.00 0.00 -2.84; Al 3.12 0.00 0.00; Al 0.00 -3.12 0.00; Al 0.00 3.12 0.00; Al -3.12 0.00 0.00", "each Wyckoff site's energy over the lowest, with the quicker settings, eV": [["2a", 0.0], ["4e", 0.39]]}}}, "compared": {"Ru-rich": {"lowest of these sites": {"r²SCAN": "Al site", "PBEsol": "Al site", "RPBE": "Al site", "optB86b-vdW": "Al site"}, "each route's highest saddle over the guest on its lowest site, eV": {"by Ru vacancies": {"r²SCAN": 8.58, "PBEsol": 8.05, "RPBE": 7.74, "optB86b-vdW": 7.91}, "by Al vacancies": {"r²SCAN": 3.22, "PBEsol": 3.12, "RPBE": 2.81, "optB86b-vdW": 2.93}}, "lowest of these routes": {"r²SCAN": "by Al vacancies", "PBEsol": "by Al vacancies", "RPBE": "by Al vacancies", "optB86b-vdW": "by Al vacancies"}}, "Al-rich": {"lowest of these sites": {"r²SCAN": "Ru site", "PBEsol": "Ru site", "RPBE": "Ru site", "optB86b-vdW": "Ru site"}, "each route's highest saddle over the guest on its lowest site, eV": {"by Ru vacancies": {"PBEsol": 3.75, "RPBE": 3.42, "optB86b-vdW": 3.59}, "by Al vacancies": {"r²SCAN": 4.8, "PBEsol": 4.42, "RPBE": 4.1, "optB86b-vdW": 4.19}}, "lowest of these routes": {"r²SCAN": "by Ru vacancies", "PBEsol": "by Ru vacancies", "RPBE": "by Ru vacancies", "optB86b-vdW": "by Ru vacancies"}}}, "notes_on_the_results": {"doubts": ["The route by Ru vacancies has doubts, which its own record lists.", "The route by Al vacancies has doubts, which its own record lists."]}, "run_times": ["r²SCAN relaxation of the perfect supercell, in our DFT code (125 atoms): 48 s on 16 vCPUs (AMD EPYC).", "r²SCAN single points at the full cutoff, on the fine mesh with a search for lower electronic states, and on the coarse mesh, in our DFT code, 3 runs (125 atoms): 29 to 42 s each on one H100.", "single points in PBEsol, RPBE, optB86b-vdW, in our DFT code, 3 runs (125 atoms): 10 to 12 s each on one H100.", "relaxations of a reference crystal or molecule in each functional, in our DFT code, 8 runs (1 to 5 atoms): 5 to 54 s each on 8 vCPUs (AMD EPYC).", "a search for single sites' forms with the learned potential PET-MAD-S 1.6, which only proposes structures, 2 runs (125 atoms): 90 to 179 s each on 4 vCPUs (AMD EPYC).", "r²SCAN relaxations of one site, in our DFT code, 2 runs (125 atoms): 48 to 123 s each on 8 vCPUs (AMD EPYC 9755)."]}